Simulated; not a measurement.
{"formula": "Hf4Zr3", "space_group": "P6_3/m", "property": "plasma frequency and Fermi velocity", "method": {"name": "r²SCAN", "program": "The DFT code and BoltzTraP2 26.3.1", "known_error": "In our tests on 28 metals, its plasma frequencies missed the measured ones by 13% in the median and were mostly too high, most of all in the magnets Fe and FeSn, at 1.7 and 2.6 times the measured."}, "notes": ["BoltzTraP2 interpolated the bands from 588 irreducible k-points. The sums over the Fermi surface are at 300 K, without spin–orbit coupling. The plasma frequency is Drude's, unscreened. All electrons are taken to have one mean free path λ, which isn't calculated. Correlations that make electrons heavier are left out."], "structure": {"cell": {"a": 8.521, "c": 5.089}, "sites": [["Hf", "2c", "1/3", "2/3", 0.25], ["Hf", "6h", 0.4808, 0.097, 0.25], ["Zr", "6h", 0.0496, 0.808, 0.25]], "relaxed_in": "r²SCAN", "starting_structure": "a calculated one from the Alexandria database"}, "values": {"plasma_frequency_eV": 3.6, "rms_fermi_velocity_1e5_m_per_s": 4.07, "resistivity_times_mean_free_path_1e-16_ohm_m2": 16.6, "lowest_plasma_frequency_eV": 3.34, "highest_plasma_frequency_eV": 4.07, "resistivity_times_mean_free_path_along_best_axis_1e-16_ohm_m2": 12.3, "resistivity_times_mean_free_path_along_worst_axis_1e-16_ohm_m2": 20.0}, "ground_state": {"method": "r²SCAN", "program": "dft", "energy_above_hull_meV_per_atom": 27, "magnetic_order": "none"}, "notes_on_the_results": {"notes": ["The plasma frequency is 3.34 eV in the ab plane and 4.07 along c, with a root mean square of 3.60. On their own k-mesh, these sums have 0.69 states per eV and atom at the Fermi level.", "The resistivity times λ is 20.0 × 10⁻¹⁶ Ω m² in the ab plane and 12.3 along c, with a harmonic mean of 16.6."]}, "run_times": {"this_property": ["r²SCAN single point with band energies, 7 runs (14 atoms, 200 k-points): from 11 s (bands at 40 k-points) to 47 s (bands at 588 k-points) on 16 vCPUs (AMD EPYC), summing to 3.4 min.", "BoltzTraP2, band interpolation and Boltzmann transport, 4 runs (14 atoms, 15 bands): from 3 s (40 irreducible k-points) to 6 s (588 irreducible k-points) on 4 vCPUs (Intel Xeon), summing to 16 s.", "Together these used 55 vCPU-minutes."]}}